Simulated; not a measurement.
{"formula": "Sr4Co3C5", "space_group": "P-1", "property": "relaxed structure and formation energy", "method": {"name": "r²SCAN", "program": "dft", "known_error": "On alloys and other crystals with few anions or none in our tests, it missed measured formation enthalpies by 0.05 eV per atom and volumes by 1.5% on average. Its competing phases and elements may have used any of our builds. Put on one zero, their energies agreed within 0.13 meV per atom in nine of ten, but about one magnetic run in fifty ended in another state."}, "notes": ["A learned potential took the relaxation's first steps, and DFT finished it. No distortion of lower symmetry was looked for, except any that an order of spins or orbitals brings, so the crystal may be unstable against one.", "The hull is built from a list of measured and predicted phases of these elements, in the same method. Most of those were relaxed by a learned potential and then loosely by DFT, which in a few left the potential's cell as it was.", "In our tests the cohesive energies of 22 transition metals missed by 0.4 eV per atom on average, and a compound carries its elements' errors in proportion.", "A label such as Sr1 counts that element's sites, in the structure's order.", "Our list of phases has no other structure of this formula, so none was compared.", "r²SCAN puts the magnetic metals Cr, Fe and Co too low in energy beside many of their compounds, so one that has been made can seem unstable, most of all where that element is among its competing phases. In our tests, the formation energies of CoSb, Co₂P, Zr₂Co, HfCo₂, FeGe, FeSi and Cr₃Si lay about 0.1 to 0.2 eV per atom above measured ones, but those of Pt's alloys with Cr or Fe (CrPt₃, FePt, FePt₃ and Fe₃Pt) lay about as far below.", "Its gap is called direct or indirect in the zone of the magnetic cell, which is twice as large as the crystal's primitive cell and folds its bands.", "r²SCAN can choose the wrong magnetic order, or give one to a crystal that really has none."], "caution": "Some of these results are doubtful; see the notes after them.", "structure": {"cell": {"a": 3.86, "b": 5.971, "c": 10.243, "alpha": 99.72, "beta": 99.04, "gamma": 107.83}, "sites": [["Sr", "2i", 0.3126, 0.2027, 0.4004], ["Sr", "2i", 0.4331, 0.6702, 0.1616], ["Co", "1a", 0, 0, 0], ["Co", "2i", 0.2615, 0.7721, 0.8425], ["C", "1d", 0.5, 0, 0], ["C", "2i", 0.0507, 0.7051, 0.3846], ["C", "2i", 0.0901, 0.5055, 0.699]], "relaxed_in": "r²SCAN", "before_relaxation": {"source": "a calculated one, made by putting other elements into a structure from the Materials Project or the Crystallography Open Database and relaxing it with the learned potential PET-OMat", "space_group": "C2/m", "cell": {"a": 11.615, "b": 3.822, "c": 10.23, "beta": 109.69}, "sites": [["Sr", "4i", 0.0991, 0, 0.3974], ["Sr", "4i", 0.2566, 0, 0.8415], ["Co", "2a", 0, 0, 0], ["Co", "4i", 0.4635, 0, 0.1584], ["C", "2b", 0, 0.5, 0], ["C", "4i", 0.3355, 0, 0.3834], ["C", "4i", 0.4024, 0, 0.3033]]}}, "values": {"formation_energy_eV_per_atom": -0.063, "energy_above_hull_meV_per_atom": 57, "cohesive_energy_eV_per_atom": 5.02, "band_gap_eV": 0.27, "gap_is_direct": false, "least_direct_gap_eV": 0.39, "density_g_per_cm3": 4.52, "volume_Å3_per_atom": 18.0, "magnetic_order": "antiferromagnetic", "kind_of_order_is_decided_in_this_method": true, "net_moment_μB_per_formula_unit": 0.0, "dimensions_of_bonding": 3, "is_polar": false, "nearest_neighbours_Å": {"C–C": 1.3, "Co–C": 1.82, "Sr–C": 2.71}, "neighbours": {"Sr1": "5 C (1 at 2.80, 1 at 2.86 and 3 at 2.87 Å) [distorted SrC₅ square pyramid; 2 more C at 3.47 to 3.50 Å]", "Sr2": "5 C at 2.71 to 2.96 Å", "Co1": "2 C at 1.93 Å (180° apart) and 2 Co at 2.47 Å", "Co2": "2 C at 1.82 and 1.84 Å (167° apart) and 1 Co at 2.47 Å", "C1": "4 Co (2 at 1.82 and 2 at 1.93 Å) and 2 Sr at 2.76 Å", "C2": "1 C at 1.30 Å and 5 Sr at 2.80 to 2.96 Å", "C3": "1 C at 1.30 Å, 1 Co at 1.84 Å (C–C–Co 169°) and 4 Sr (1 at 2.71, 1 at 2.72 and 2 at 2.87 Å)"}, "shortest_distances_of_other_pairs_Å": {"Sr–Co": 3.12, "Sr–Sr": 3.51}, "lowest_mixture_of_other_formulas": [{"formula": "Sr2C3", "space_group": "C2/m", "share_of_atoms": 0.694, "formation_energy_eV_per_atom": -0.172, "structure_is_from": "our own calculations"}, {"formula": "Co", "share_of_atoms": 0.25}, {"formula": "Sr", "share_of_atoms": 0.056}], "energy_above_that_mixture_meV_per_atom": 57}, "notes_on_the_results": {"notes": ["The crystal's relaxation began in space group C2/m with 12 atoms in the primitive cell, and didn't keep that symmetry.", "Through its 5 C, Sr1 shares edges with 6 Sr, and corners with 6 Sr (Sr–C–Sr 85 to 173°). Through its 5 C, Sr2 shares edges with 4 Sr, and corners with 7 Sr (Sr–C–Sr 85 to 180°). That count leaves out Co.", "The formation energy is relative to fcc Sr (ferromagnetic in r²SCAN, unlike the real metal; the moments lower that metal by about 8 meV per Sr atom), ferromagnetic fcc Co (lower in r²SCAN than its usual form) and graphite.", "Against the structure on which the magnetic orders were first compared, the lowest one's relaxation strains the crystal by up to 2.2% and shifts atoms by up to 0.18 Å.", "Calculated moments can open a gap as narrow as this crystal's in one that is really a metal, as r²SCAN's do in TaSe₂, though a real gap may also be wider."]}, "run_times": {"relaxation_and_ground_state": ["The learned potential PET-OMat, first guess at the structure, which DFT may not use (12 atoms): 9 s on 4 vCPUs (Intel Xeon).", "r²SCAN single point, 3 runs (12 atoms): from 12 s to 21 s (both of those: 48 k-points, spin-polarised) on 4 vCPUs (AMD EPYC), summing to 51 s.", "r²SCAN single point, 24 runs (spin-polarised): from 12 s (12 atoms, 200 k-points, light settings) to 91 s (24 atoms, 216 k-points) on 16 vCPUs (AMD EPYC), summing to 12 min.", "r²SCAN relaxation, 6 runs (spin-polarised): from 21 s (12 atoms, 180 k-points, 5 steps) to 1.8 min (24 atoms, 112 k-points, 6 steps) on 16 vCPUs (AMD EPYC), summing to 7.3 min.", "r²SCAN single point with band energies, 3 runs (24 atoms, 120 k-points, spin-polarised): from 44 s (bands at 30 k-points) to 1.8 min (bands at 215 k-points) on 16 vCPUs (AMD EPYC), summing to 3.3 min.", "Together these used 6.0 vCPU-hours."]}}